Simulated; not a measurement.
{"formula": "Hg4ZnTe5", "space_group": "R3m", "property": "surface energy and work function", "of": {"face": "(1 0 -1 1)", "terminations": ["Hg, with Te at 0.20 Å, Hg at 0.77 Å, Te at 0.97 Å and Zn at 1.56 Å beneath it as cut", "Te, with Hg at 0.20 Å, Te at 0.77 Å, Hg at 0.97 Å, Te at 1.58 Å and Zn at 1.76 Å beneath it as cut"]}, "method": {"name": "r²SCAN+rVV10 on a slab", "program": "dft", "known_error": "In our r²SCAN tests, work functions were 0.2 eV too low on average and up to 0.7 (37 faces of 16 crystals), and five elements' mean surface energies within 21% of measurement; compounds' are untested."}, "notes": ["The surface stress is rough: in our test on one face of a metal, it went from 0.8 to 1.9 N/m with the mesh and the thickness.", "The cut breaks 7.1 Hg–Te (2.81 Å) and 1.2 Zn–Te (2.73 Å) bonds per nm², for the two new faces together.", "The slab's two sides differ, so its energy and stress are their means, and any pair of numbers is in the order of the terminations.", "The slab is bare and stoichiometric. A learned potential (PET-OMat) chose its cut and starting positions, from which r²SCAN+rVV10 relaxed it, with its middle held. A reconstruction may have been missed, and no other thickness was tried.", "The values leave out spin–orbit coupling."], "caution": "Some of these results are doubtful; see the notes after them.", "structure": {"cell": {"a": 4.548, "c": 55.91}, "sites": [["Hg", "3a", 0, 0, 0], ["Hg", "3a", 0, 0, 0.1967], ["Hg", "3a", 0, 0, 0.4015], ["Hg", "3a", 0, 0, 0.5984], ["Zn", "3a", 0, 0, 0.7998], ["Te", "3a", 0, 0, 0.1462], ["Te", "3a", 0, 0, 0.3513], ["Te", "3a", 0, 0, 0.5482], ["Te", "3a", 0, 0, 0.7527], ["Te", "3a", 0, 0, 0.9497]], "relaxed_in": "r²SCAN+rVV10", "starting_structure": "a calculated one from the Materials Project", "slab": {"atoms": 30, "thickness_A": 11.8, "surface_cell": {"a": 4.55, "b": 18.82, "gamma": 96.9}}}, "values": {"mean_surface_energy_J_per_m2": 0.42, "work_function_eV": [3.94, 4.58], "mean_tensile_surface_stress_averaged_over_directions_N_per_m": 0.1, "outer_atoms_move_out_from_slab_middle_A": [{"Hg": -1.11}, {"Te": 0.32}]}, "ground_state": {"method": "r²SCAN+rVV10", "program": "dft", "energy_above_hull_meV_per_atom": 14, "magnetic_order": "none"}, "notes_on_the_results": {"notes": ["Relaxing moves Hg atoms by up to 1.3 Å, so the values are of a face that has rearranged, and may no longer end as it was cut.", "Another cut of this face gives 0.38 J/m², as the mean of its two sides.", "The remaining notes are on the crystal's structure and ground state.", "The ground state's bands, in r²SCAN+rVV10, touch or overlap only slightly, and that functional can close a real gap."]}, "run_times": {"this_property": ["The learned potential PET-OMat, first guess at the structure, which DFT may not use (10 atoms): 7 s on 4 vCPUs (AMD EPYC).", "The learned potential PET-OMat, screening and relaxations of candidate slabs, 3 runs (at most 112 atoms): from 1.9 min (1 face) to 3.8 min (14 faces) on 16 vCPUs, summing to 8.3 min.", "r²SCAN+rVV10 relaxation in a fixed cell (50 atoms, 10 k-points, cell with vacuum, 5 steps): 8 s on one H100 GPU.", "r²SCAN+rVV10 single point (50 atoms, 21 k-points, cell with vacuum): 3.0 min on 16 vCPUs (Intel Xeon).", "r²SCAN+rVV10 single point (10 atoms, 609 k-points): 2.8 min on 4 vCPUs (Intel Xeon 6975P-C).", "r²SCAN+rVV10 single point with band energies (50 atoms, 21 k-points, bands at 11 k-points, cell with vacuum): 9 s on one H100 GPU.", "r²SCAN+rVV10 relaxation in a fixed cell, 4 runs (cell with vacuum): from 2.6 min (30 atoms, 16 k-points, 7 steps) to 14 min (60 atoms, 8 k-points, 14 steps) on 16 vCPUs (Intel Xeon), summing to 26 min.", "r²SCAN+rVV10 single point, 8 runs: from 54 s (10 atoms, 612 k-points) to 9.9 min (60 atoms, 18 k-points, cell with vacuum) on 16 vCPUs, summing to 27 min.", "r²SCAN+rVV10 single point with band energies (60 atoms, 18 k-points, bands at 10 k-points, cell with vacuum): 7.8 min on 16 vCPUs (Intel Xeon).", "Together these used 19 vCPU-hours and 17 s of an H100.", "These runs were for 5 cuts of its faces together."]}}